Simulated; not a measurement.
{"property": "core-level binding energies and their shifts (XPS)", "surface": "bare Cu(111)", "species": "Ni(CO)4 (tetracarbonylnickel), adsorbed whole. 3 of its C are each bonded to 1 Cu of the surface; its Ni is bonded to 3 Cu of the surface.", "structure_from": "r²SCAN+rVV10 in our DFT code relaxed it, after a search with a learned potential. It's the lowest structure found in which the adsorbate stays whole, and its reactions, which may lead lower, weren't searched for. In that functional it lies at -1.19 eV from the clean slab and the free adsorbate.", "series": ["Core levels after adsorption of the metal carbonyls on bare Cu(111), changing the metal", "Core levels after adsorption of compounds of Ni on bare Cu(111), changing the ligands", "Core levels after adsorption of Ni(CO)4 on the metals, nitrides and oxides that meet in selective deposition, changing the surface"], "slab": "The slab was cut from the bulk crystal, with 4 atomic layers. The lowest 2 are held at the bulk's places. Here its cell has 64 Cu, Ni, 4 C and 4 O in all, on 0.88 nm², which makes 1.14 of the added species per nm².", "definition": "A binding energy is the energy that takes one electron out of that atom's core shell, with the other electrons relaxed and the nuclei held, as in the main line of an X-ray photoelectron spectrum (XPS). It counts from the Fermi level. For a shift from a gas, the clean face's work function is added. A shift is this line less the other, so that a positive one is a higher binding energy. Its initial-state part is the change in the depth of the shell's Kohn–Sham level without a hole, and its final-state part is the rest, which is negative where the hole is better screened. Satellites, multiplets and vibrations are left out.", "method": "Plane-wave PAW DFT in VASP 6.6.1, in r²SCAN, RPBE and PBEsol, all on that one structure, with a cutoff of 450 eV, real-space projectors, Gaussian smearing of 0.15 eV, a shifted 4×4 mesh, and the Coulomb kernel cut off across the vacuum. The PAW files are Cu, Ni, C and O. Each energy is the difference of two self-consistent total energies, with and without the hole (ΔSCF). The hole is spherical and has no spin, and the rest of the core is frozen. The runs have no spin. The electron goes to the Fermi level. Our own classical correction, for a charge and its mirror image with the calculated dipole, takes out the repulsion of the hole's periodic images. Charges are Bader's, from critic2, and count the hole's own. They're only a rough guide to a shift, since a hole makes its atom's basin swell, and the border between two atoms of one element moves easily. So a species' gain of Bader electrons overstates what the hole draws from the slab, most of all where its atom is bonded to the surface. A bond here is a distance within about 0.4 Å of the sum of two covalent radii.", "scale": "The calculation gives only differences, so each functional is made to match one measured line of each element, which no shift depends on: Ni 2p3/2 at 852.8 eV from the Fermi level in NiAl (as given by Hsu et al., 1988); C 1s at 290.84 eV in CH4 gas (as given by Wang and Chong, 2025); O 1s at 539.9 eV in H2O gas (as given by Ozaki et al., 2016); Cu 2p3/2 at 932.7 eV from the Fermi level in copper (as given by the X-Ray Data Booklet).", "known_errors": "Our lab check was on faces of metals, clean and with atoms or small molecules. r²SCAN missed 19 measured shifts of the substrate's own top atoms by 0.07 eV on average, or 20% of their mean size (RPBE by 0.06 eV and PBEsol by 0.06 eV), and by 0.1 at most, and had the right sign in 15 of the 15 of 0.2 eV or more. It missed 34 binding energies by 0.20 eV on average, or 0.05% (RPBE by 0.26 eV and PBEsol by 0.27 eV), and by 0.7 at most. In a change of those from one species or surface to another it missed by 0.29 eV, or 23% of the changes' mean size. That met our own marks. It had no case like this one, with such a species on this sort of substrate, so these values' errors may be larger. A transition metal's own line in a compound is less sure: r²SCAN missed 6 measured shifts of Ti, Cr, Fe and Co between gases by 0.45 eV on average, or 18% (HSE06 by 0.30 eV). The scale of Ni is set in a metallic crystal, and carries over to other materials less well. On such scales r²SCAN's binding energies of gases were off from measurements by -0.1 to +0.1 eV for Sn, -1.2 to -0.3 eV for Ti, -1.1 to -0.3 eV for Cr, +0.3 to +0.4 eV for Fe and +0.2 to +0.9 eV for Co (at most 0.3%), and no other element was tested. A distance between such a line and another element's has that error too, and shifts between like compounds should be surer. On the molecules by which we chose the PAW files, r²SCAN's shifts differed on average from those of all-electron PySCF, whose whole core relaxes, by 0.08 eV for Ni (8%; 3 molecules; 0.23 eV in the final-state part alone), 0.05 eV for C (1%; 10 molecules; 0.03 eV in the final-state part alone), 0.03 eV for O (2%; 8 molecules; 0.05 eV in the final-state part alone) and 0.09 eV for Cu (16%; 3 molecules; 0.10 eV in the final-state part alone). In tests on Al, Cu or Ru, a line moved by 0.02 eV on average and 0.07 at most with the holes twice as far apart, at the same coverage (6 holes, in PBEsol); by 0.01 eV on average and 0.02 at most with a finer k-mesh (6 holes, in PBEsol); by 0.04 eV on average and 0.14 at most with a cutoff of 600 eV and exact projectors (6 holes, in r²SCAN). At the top of a tall species the holes' distance moved one by 0.11 eV. No thicker slab of a metal was tested. No shift of a surface species from a free molecule was checked against measurements, and such a one also has the error of the face's vacuum level. The lines are for this coverage, and include the field of the species in the other cells. In three PBEsol tests outside metals, a quarter of the coverage moved a line by 0.14 to 0.37 eV, or 14 to 27% of the species' change to the vacuum level. A line also depends on its structure: bonds 0.02 Å shorter moved one molecule's Hf 4f by 0.22 eV.", "substrate": {"about": "Its own lines are of a hole in a supercell of 64 atoms of the bulk crystal, at the slab's calculated lattice. The scales' crystals have lattices of their own, so even a pure metal's line can differ a little from the one that sets its scale.", "binding_energy_eV": {"Cu 2p3/2": {"r²SCAN": 932.8, "RPBE": 932.81, "PBEsol": 932.81}}, "clean_face's_work_function_eV": {"r²SCAN": 4.85, "RPBE": 4.61, "PBEsol": 4.92}, "work_function_with_the_species_in_r²SCAN_eV": 4.87}, "lines": [{"line": "Ni 2p3/2", "atom": "Ni1", "which_is": "Ni in Ni(CO)4, bonded to 4 C, and to 3 Cu of the surface", "atoms_like_it_with_itself": 1, "bond_lengths_ang": {"C": [1.77, 1.93, 1.95, 1.95], "surface Cu": [2.52, 2.54, 2.54]}, "height_over_the_clean_face's_outermost_heavy_atom_ang": 2.1, "binding_energy_eV": {"r²SCAN": 854.27, "RPBE": 854.25, "PBEsol": 854.25}, "shifts": [{"from": "free Ni(CO)4's Ni bonded to 4 C", "eV": {"r²SCAN": -2.69, "RPBE": -2.79, "PBEsol": -2.6}, "initial-state_part_in_r²SCAN_eV": -0.22, "final-state_part_in_r²SCAN_eV": -2.47}], "in_r²SCAN": {"bader_charge_without_and_with_the_hole_e": [0.44, 0.54], "species'_gain_of_bader_electrons_with_the_hole": 0.86, "correction_for_the_hole's_images_already_included_eV": -0.01}}, {"line": "C 1s", "atom": "C2", "which_is": "C in Ni(CO)4, bonded to O and Ni, and to Cu of the surface", "atoms_like_it_with_itself": 3, "bond_lengths_ang": {"O": [1.16], "Ni": [1.95], "surface Cu": [1.95]}, "height_over_the_clean_face's_outermost_heavy_atom_ang": 2.0, "binding_energy_eV": {"r²SCAN": 286.01, "RPBE": 285.87, "PBEsol": 286.11}, "shifts": [{"from": "free Ni(CO)4's C bonded to O and Ni", "eV": {"r²SCAN": -3.16, "RPBE": -3.19, "PBEsol": -2.98}, "initial-state_part_in_r²SCAN_eV": 0.45, "final-state_part_in_r²SCAN_eV": -3.61}], "in_r²SCAN": {"bader_charge_without_and_with_the_hole_e": [0.84, 0.14], "species'_gain_of_bader_electrons_with_the_hole": 1.09, "correction_for_the_hole's_images_already_included_eV": 0.0}}, {"line": "O 1s", "atom": "O3", "which_is": "O in Ni(CO)4, bonded to C", "atoms_like_it_with_itself": 3, "bond_lengths_ang": {"C": [1.16]}, "height_over_the_clean_face's_outermost_heavy_atom_ang": 2.8, "binding_energy_eV": {"r²SCAN": 531.86, "RPBE": 531.81, "PBEsol": 531.9}, "shifts": [{"from": "free Ni(CO)4's O bonded to C", "eV": {"r²SCAN": -3.58, "RPBE": -3.66, "PBEsol": -3.49}, "initial-state_part_in_r²SCAN_eV": -0.17, "final-state_part_in_r²SCAN_eV": -3.41}], "in_r²SCAN": {"bader_charge_without_and_with_the_hole_e": [-1.13, -0.76], "species'_gain_of_bader_electrons_with_the_hole": 0.98, "correction_for_the_hole's_images_already_included_eV": 0.0}}, {"line": "O 1s", "atom": "O4", "which_is": "O in Ni(CO)4, bonded to C", "atoms_like_it_with_itself": 1, "bond_lengths_ang": {"C": [1.14]}, "height_over_the_clean_face's_outermost_heavy_atom_ang": 5.0, "doubt": "The hole draws much of an electron from the slab, although it lies over 4 Å above the surface. That state may be weak in a spectrum, whose main line would then lie higher.", "binding_energy_eV": {"r²SCAN": 533.51, "RPBE": 533.4, "PBEsol": 533.47}, "shifts": [{"from": "free Ni(CO)4's O bonded to C", "eV": {"r²SCAN": -1.93, "RPBE": -2.07, "PBEsol": -1.92}, "initial-state_part_in_r²SCAN_eV": 0.57, "final-state_part_in_r²SCAN_eV": -2.5}], "in_r²SCAN": {"bader_charge_without_and_with_the_hole_e": [-1.11, -0.71], "species'_gain_of_bader_electrons_with_the_hole": 0.96, "correction_for_the_hole's_images_already_included_eV": -0.04}}, {"line": "C 1s", "atom": "C5", "which_is": "C in Ni(CO)4, bonded to O and Ni", "atoms_like_it_with_itself": 1, "bond_lengths_ang": {"O": [1.14], "Ni": [1.77]}, "height_over_the_clean_face's_outermost_heavy_atom_ang": 3.9, "binding_energy_eV": {"r²SCAN": 286.66, "RPBE": 286.43, "PBEsol": 286.64}, "shifts": [{"from": "free Ni(CO)4's C bonded to O and Ni", "eV": {"r²SCAN": -2.51, "RPBE": -2.63, "PBEsol": -2.45}, "initial-state_part_in_r²SCAN_eV": 0.54, "final-state_part_in_r²SCAN_eV": -3.05}], "in_r²SCAN": {"bader_charge_without_and_with_the_hole_e": [1.07, 0.37], "species'_gain_of_bader_electrons_with_the_hole": 1.01, "correction_for_the_hole's_images_already_included_eV": 0.0}}, {"line": "Cu 2p3/2", "atom": "Cu6", "which_is": "surface Cu bonded to 9 Cu, and to C and Ni of the species", "atoms_like_it_with_itself": 3, "bond_lengths_ang": {"Cu": "2.50 to 2.62", "species C": [1.95], "species Ni": [2.54]}, "height_over_the_clean_face's_outermost_heavy_atom_ang": 0.1, "binding_energy_eV": {"r²SCAN": 933.33, "RPBE": 933.32, "PBEsol": 933.33}, "shifts": [{"from": "the substrate's own line", "eV": {"r²SCAN": 0.53, "RPBE": 0.51, "PBEsol": 0.52}, "initial-state_part_in_r²SCAN_eV": 0.74, "final-state_part_in_r²SCAN_eV": -0.21}], "in_r²SCAN": {"bader_charge_without_and_with_the_hole_e": [0.07, 0.54], "correction_for_the_hole's_images_already_included_eV": 0.0}}], "agreement_of_the_functionals": {"shifts_whose_sign_they_agree_on": 6, "shifts_whose_sign_they_disagree_on": 0, "their_mean_span": "0.15 eV, or 6% of the shifts' mean size"}, "clean_face's_top_atoms'_binding_energies_in_r²SCAN_eV": ["Cu bonded to 9 Cu, 0.0 Å deep: 932.48", "Cu bonded to 12 Cu, 2.0 Å deep: 932.77"], "structure": {"about": "In Å, with z along the outward normal. The atoms with lines are numbered, and the rest of the species and the slab's nearest atoms follow.", "cell_ang": [[10.07, 0.0, 0.0], [-5.035, 8.721, 0.0], [0.0, 0.0, 22.0]], "atoms": ["Ni1 0.00 0.00 0.00", "C2 -1.71 -0.92 -0.12", "O3 -2.51 -1.31 0.63", "O4 0.01 0.02 2.91", "C5 0.01 0.01 1.77", "Cu6 -1.33 -0.75 -2.03", "C -0.04 1.95 -0.13", "O -0.08 2.83 0.62", "C 1.67 -0.96 -0.12", "O 2.46 -1.41 0.60", "Cu -0.02 1.52 -2.03", "Cu 1.29 -0.75 -2.03", "Cu -2.55 -2.93 -2.17", "Cu -3.82 -0.73 -2.17", "Cu -2.50 -0.02 -4.16", "Cu 0.00 -0.01 -4.08", "Cu -2.57 1.47 -2.16", "Cu -0.02 -2.94 -2.16", "Cu -1.26 -2.17 -4.16", "Cu -1.29 3.66 -2.17", "Cu -6.28 -0.72 -2.17", "Cu -3.78 -5.06 -2.17", "Cu -2.52 5.79 -2.17", "Cu -2.51 -7.25 -2.16", "Cu -3.77 -2.19 -4.18"]}, "run_times": ["the ground state of a slab in VASP, in PBEsol and then RPBE and then r²SCAN (73 atoms): 1,959 s on 16 vCPUs (AMD EPYC).", "a core hole of a slab in VASP, in PBEsol and then RPBE and then r²SCAN, 6 runs (73 atoms): 1,601 to 2,780 s each on 16 vCPUs (AMD EPYC, Intel Xeon)."]}